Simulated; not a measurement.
{"formula": "Ni2Pt5Ge", "space_group": "Pbam", "property": "Bader charges", "method": {"name": "r²SCAN, with Bader's analysis of the density", "program": "our DFT code", "known_error": "In our tests on over 100 crystals, our DFT code's and VASP's mean charges of an element differed by 0.01 e in the median, and by about 0.3 e at most, in perchlorates, where our DFT code's match a calculation with all the electrons."}, "notes": ["Sites are numbered by element in the order of the structure's list, and are given only where an element's atoms differ by 0.05 e or more.", "A Bader charge is not an oxidation state: in a salt it's usually smaller, and in an alloy it also counts how the atoms share the space.", "Our own script averages the atoms' charges, and gives any maximum of the density on a bond between two like atoms of a non-metal or metalloid to those atoms.", "Electrons between the atoms, as in an electride, count as an atom's unless the density has a maximum there.", "The values leave out spin–orbit coupling.", "The remaining notes are on the crystal's structure and ground state.", "r²SCAN can give a metal moments that are too large, or that the real one lacks, and can choose the wrong order."], "values": {"mean_charges_e": {"Ni": 0.53, "Pt": -0.37, "Ge": 0.82}, "charges_of_unlike_sites_e": {"Pt1": -0.39, "Pt2": -0.4, "Pt3": -0.34}, "mean_basin_volumes_Å3": {"Ni": 9.9, "Pt": 16.6, "Ge": 11.0}}, "structure": {"cell": {"a": 5.45, "b": 10.542, "c": 3.955}, "sites": [["Ni", "4g", 0.1949, 0.1372, 0], ["Pt", "2b", 0, 0, 0.5], ["Pt", "4g", 0.2066, 0.3909, 0], ["Pt", "4h", 0.0604, 0.738, 0.5], ["Ge", "2d", 0, 0.5, 0.5]], "relaxed_in": "r²SCAN", "starting_structure": "a calculated one from the Alexandria database"}, "ground_state": {"method": "r²SCAN", "program": "our DFT code", "energy_above_hull_meV_per_atom": 34, "magnetic_order": "antiferromagnetic"}, "run_times": {"this_property": ["Our DFT code, r²SCAN single point with Bader charges (32 atoms, 216 k-points, spin-polarised): 5.4 min on 16 vCPUs (Intel Xeon)."]}}